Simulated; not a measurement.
{"formula": "La2FeO5", "space_group": "Pnma", "property": "relaxed structure and formation energy", "method": {"name": "r²SCAN+U (U = 2.5 eV on Fe)", "program": "dft", "known_error": "On oxides and halides with a U in our tests, it missed measured formation enthalpies by 0.03 eV per atom and volumes by 1% on average. Its competing phases and elements may have used any of our builds. Put on one zero, their energies agreed within 0.13 meV per atom in nine of ten, but about one magnetic run in fifty ended in another state."}, "notes": ["A learned potential took the relaxation's first steps, and DFT finished it. No distortion of lower symmetry was looked for, except any that an order of spins or orbitals brings, so the crystal may be unstable against one.", "The hull is built from a list of measured and predicted phases of these elements, in the same method. Most of those were relaxed by a learned potential and then loosely by DFT, which in a few left the potential's cell as it was.", "The energies of the metals with a U, and of O₂, F₂ and Cl₂, each have a shift that is fitted to measured formation enthalpies.", "The states at the Fermi level are averaged over about 0.1 eV.", "A label such as La1 counts that element's sites, in the structure's order.", "The formation energy is relative to double hcp La, Fe's fitted energy and O₂'s fitted energy.", "Our list of phases has no other structure of this formula, so none was compared.", "r²SCAN+U can choose the wrong magnetic order, or give one to a crystal that really has none."], "caution": "Some of these results are doubtful; see the notes after them.", "structure": {"cell": {"a": 10.971, "b": 3.94, "c": 11.225}, "sites": [["La", "4c", 0.0762, 0.25, 0.2113], ["La", "4c", 0.1372, 0.25, 0.5644], ["Fe", "4c", 0.2121, 0.25, 0.8651], ["O", "4c", 0.0549, 0.25, 0.8077], ["O", "4c", 0.2106, 0.25, 0.0251], ["O", "4c", 0.245, 0.25, 0.3694], ["O", "4c", 0.2932, 0.25, 0.7235], ["O", "4c", 0.4817, 0.25, 0.0979]], "relaxed_in": "r²SCAN+U (U = 2.5 eV on Fe)", "before_relaxation": {"source": "a calculated one from the Alexandria database", "space_group": "Pnma", "cell": {"a": 11.056, "b": 3.948, "c": 11.383}, "sites": [["La", "4c", 0.0838, 0.25, 0.2144], ["La", "4c", 0.1355, 0.25, 0.5654], ["Fe", "4c", 0.2025, 0.25, 0.8708], ["O", "4c", 0.0441, 0.25, 0.814], ["O", "4c", 0.2185, 0.25, 0.0335], ["O", "4c", 0.2535, 0.25, 0.3752], ["O", "4c", 0.287, 0.25, 0.7277], ["O", "4c", 0.4869, 0.25, 0.0986]]}}, "values": {"formation_energy_eV_per_atom": -2.913, "energy_above_hull_meV_per_atom": 82, "band_gap_eV": 0.0, "states_at_fermi_level_per_eV_per_atom": 0.09, "unenhanced_sommerfeld_coefficient_mJ_per_K2_per_mol_of_atoms": 0.21, "density_g_per_cm3": 5.66, "volume_Å3_per_atom": 15.17, "magnetic_order": "ferromagnetic", "kind_of_order_is_decided_in_this_method": false, "net_moment_μB_per_formula_unit": 4.0, "dimensions_of_bonding": 3, "is_polar": false, "nearest_neighbours_Å": {"Fe–O": 1.8, "La–O": 2.38}, "neighbours": {"La1": "7 O at 2.38 to 2.57 Å", "La2": "8 O at 2.39 to 2.88 Å [LaO₈ cube]", "Fe": "5 O at 1.80 to 2.03 Å [FeO₅ square pyramid]", "O1": "1 Fe at 1.84 Å and 3 La (2 at 2.45 and 1 at 2.88 Å)", "O2 and O4": "1 Fe at 1.80 to 1.82 Å and 3 La at 2.44 to 2.62 Å", "O3": "2 Fe at 2.03 Å (153° apart) and 2 La at 2.49 and 2.57 Å", "O5": "4 La (1 at 2.38, 2 at 2.39 and 1 at 2.50 Å)"}, "shortest_distances_of_other_pairs_Å": {"La–Fe": 3.41, "La–La": 3.88, "Fe–Fe": 3.94}, "lowest_mixture_of_other_formulas": [{"formula": "LaFeO3", "space_group": "Pnma", "share_of_atoms": 0.625, "formation_energy_eV_per_atom": -2.848, "structure_is_from": "the Materials Project"}, {"formula": "La2O2(O2)", "space_group": "C2/m", "share_of_atoms": 0.375, "formation_energy_eV_per_atom": -3.24, "structure_is_by_analogy": true}], "energy_above_that_mixture_meV_per_atom": 82}, "notes_on_the_results": {"notes": ["Through its 7 O, La1 shares edges with 7 La and 2 Fe, and corners with 3 Fe. Through its 8 O, La2 shares edges with 9 La and 3 Fe. Through its 5 O, Fe shares edges with 5 La, and corners with 3 La and 2 Fe (Fe–O–Fe 153°).", "The relaxed crystal is itself among the listed phases, one from Alexandria.", "The magnetic order is undecided, since the lowest states are too close to rank with confidence.", "Occupations of the d shells' natural orbitals, out of 1 for each spin, with U = 2.5 eV on Fe: Fe, majority 1.00, 0.99 × 2, 0.98, 0.74 and minority 0.35, 0.28, 0.22, 0.16, 0.14.", "The electrons with a U may settle in several states, and this is the lowest that a search found in this cell.", "Its Fermi level lies about 1.7 eV below a gap of about 0.6 eV, with 4 holes between them for every 32 atoms.", "The crystal comes out as a metal with its U, which suits insulators: a U favours moments, and an order of charges or orbitals that would open a gap can be missed."]}, "run_times": {"relaxation_and_ground_state": ["The learned potential PET-OMat, first guess at the structure, which DFT may not use (32 atoms): 10 s on 4 vCPUs (AMD EPYC).", "r²SCAN+U single point, 17 runs: from 20 s (32 atoms, 20 k-points, spin-polarised) to 6.3 min (32 atoms, 40 k-points, spin-polarised, light settings) on 4 vCPUs, summing to 25 min.", "r²SCAN+U single point, 3 runs (spin-polarised): from 53 s (64 atoms, 24 k-points, light settings) to 4.2 min (32 atoms, 216 k-points) on 16 vCPUs, summing to 6.4 min.", "r²SCAN+U single point (32 atoms, 12 k-points, spin-polarised, light settings): 3 s on one H100 GPU.", "r²SCAN+U search for the lowest filling of the orbitals, 2 runs (32 atoms, 6 k-points, spin-polarised, light settings): 29 to 85 s each on 4 vCPUs.", "r²SCAN+U relaxation (32 atoms, 90 k-points, spin-polarised, 7 steps): 6 s on one H100 GPU.", "r²SCAN+U relaxation (32 atoms, 90 k-points, 9 steps): 2.0 min on 4 vCPUs (AMD EPYC).", "r²SCAN+U single point with band energies, 2 runs (32 atoms, 216 k-points, spin-polarised): 48 s (bands at 34 k-points) and 86 s (bands at 120 k-points) on 16 vCPUs (AMD EPYC).", "r²SCAN+U single point with band energies (32 atoms, 216 k-points, bands at 13 k-points, spin-polarised): 2.2 min on 4 vCPUs (Intel Xeon 6975P-C).", "Together these used 4.4 vCPU-hours and 9 s of an H100."]}}